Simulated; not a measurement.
{"formula": "K3InCl6", "space_group": "P2_1/c", "property": "electric field gradients and quadrupole couplings", "method": {"name": "r²SCAN+rVV10", "program": "dft", "known_error": "In our tests on 74 crystals, 83 quadrupole couplings of various elements lay typically 10% from the measured ones, and within 25% four times in five, though small ones can be far off."}, "notes": ["The gradients are for atoms at rest. Vzz is the tensor's principal value of largest size. A coupling is the size of eQVzz/h, for the isotope's tabulated quadrupole moment Q (Stone, IAEA, INDC(NDS)-0833, 2021). A site's number counts its element's sites in the structure's order.", "Spin–orbit coupling is left out, which can move the gradients at and beside In. In our tests it moved some heavy elements' by next to nothing, and Bi's in Bi₂Se₃ by over half.", "The remaining notes are on the crystal's structure and ground state.", "The gap of a halide in r²SCAN+rVV10 is typically 25 to 35% too narrow, by our tests."], "caution": "Some of these results are doubtful; see the notes after them.", "values": {"sites": {"K1": {"Vzz_1e21_V_per_m2": 1.14, "asymmetry": 0.76, "isotope": "39K", "quadrupole_coupling_size_MHz": 1.66, "highest_NQR_line_MHz": 0.909}, "K2": {"Vzz_1e21_V_per_m2": 1.41, "asymmetry": 0.42, "isotope": "39K", "quadrupole_coupling_size_MHz": 2.05, "highest_NQR_line_MHz": 1.06}, "K3": {"Vzz_1e21_V_per_m2": 0.76, "asymmetry": 0.8, "isotope": "39K", "quadrupole_coupling_size_MHz": 1.11, "highest_NQR_line_MHz": 0.613}, "In1": {"Vzz_1e21_V_per_m2": 4.95, "asymmetry": 0.75, "isotope": "115In", "quadrupole_coupling_size_MHz": 92.4, "highest_NQR_line_MHz": 14.7}, "In2": {"Vzz_1e21_V_per_m2": -3.12, "asymmetry": 0.28, "isotope": "115In", "quadrupole_coupling_size_MHz": 58.3, "highest_NQR_line_MHz": 9.65}, "Cl1": {"Vzz_1e21_V_per_m2": 9.57, "asymmetry": 0.09, "Vzz_axis": "towards a neighbouring In", "isotope": "35Cl", "quadrupole_coupling_size_MHz": 18.9, "highest_NQR_line_MHz": 9.46}, "Cl2": {"Vzz_1e21_V_per_m2": 12.0, "asymmetry": 0.13, "Vzz_axis": "towards a neighbouring In", "isotope": "35Cl", "quadrupole_coupling_size_MHz": 23.6, "highest_NQR_line_MHz": 11.9}, "Cl3": {"Vzz_1e21_V_per_m2": 10.6, "asymmetry": 0.14, "Vzz_axis": "towards a neighbouring In", "isotope": "35Cl", "quadrupole_coupling_size_MHz": 20.9, "highest_NQR_line_MHz": 10.5}, "Cl4": {"Vzz_1e21_V_per_m2": 9.92, "asymmetry": 0.16, "Vzz_axis": "towards a neighbouring In", "isotope": "35Cl", "quadrupole_coupling_size_MHz": 19.6, "highest_NQR_line_MHz": 9.84}, "Cl5": {"Vzz_1e21_V_per_m2": 10.9, "asymmetry": 0.18, "Vzz_axis": "towards a neighbouring In", "isotope": "35Cl", "quadrupole_coupling_size_MHz": 21.5, "highest_NQR_line_MHz": 10.8}, "Cl6": {"Vzz_1e21_V_per_m2": 8.8, "asymmetry": 0.0, "Vzz_axis": "towards a neighbouring In", "isotope": "35Cl", "quadrupole_coupling_size_MHz": 17.4, "highest_NQR_line_MHz": 8.7}}}, "structure": {"cell": {"a": 12.704, "b": 7.592, "c": 12.062, "beta": 108.43}, "sites": [["K", "4e", 0.0934, 0.0579, 0.3543], ["K", "4e", 0.317, 0.5664, 0.2634], ["K", "4e", 0.3184, 0.0723, 0.1148], ["In", "2a", 0, 0, 0], ["In", "2d", 0.5, 0, 0.5], ["Cl", "4e", 0.0971, 0.2158, 0.5995], ["Cl", "4e", 0.122, 0.5007, 0.3749], ["Cl", "4e", 0.1349, 0.6781, 0.6566], ["Cl", "4e", 0.3469, 0.2111, 0.3923], ["Cl", "4e", 0.3475, 0.7061, 0.006], ["Cl", "4e", 0.4993, 0.6378, 0.8074]], "relaxed_in": "r²SCAN+rVV10", "starting_structure": "a measured one from the Crystallography Open Database"}, "ground_state": {"method": "r²SCAN+rVV10", "program": "dft", "energy_above_hull_meV_per_atom": 0, "magnetic_order": "none"}, "notes_on_the_results": {"notes": ["By Löwdin's projections, Cl2's p orbital along the axis of Vzz holds 1.71 electrons, and the two across it 1.94 each on average; Cl3's p orbital along the axis of Vzz holds 1.73 electrons, and the two across it 1.94 each on average; Cl5's p orbital along the axis of Vzz holds 1.72 electrons, and the two across it 1.94 each on average. These counts move charge from anions to cations, so they compare only between sites with like neighbours, and to about 0.03 electron. In our tests such counts followed large changes of a gradient, but not always those of about 10%.", "Where the asymmetry is near 1, Vzz's sign and axis say little.", "The remaining notes are on the crystal's structure and ground state.", "Learned potentials relaxed some other structures of this formula and put them higher, and DFT didn't calculate them, so one may still be lower."]}, "run_times": {"this_property": ["r²SCAN+rVV10 single point with electric field gradients (40 atoms, 36 k-points): 22 s on 16 vCPUs (AMD EPYC).", "r²SCAN+rVV10 single point (40 atoms, 36 k-points): 41 s on 16 vCPUs (AMD EPYC).", "Together these used 17 vCPU-minutes."]}}